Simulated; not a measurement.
{"formula": "PbCrOsO6", "space_group": "P312", "property": "Mössbauer parameters", "of": {"nucleus": "189Os"}, "method": {"name": "r²SCAN", "program": "dft", "known_error": "These runs use the DFT code's usual PAW data, as the ground state did."}, "notes": ["The parameters are for atoms at rest. Velocities are for the γ ray of 36.2 keV. The coupling is eQVzz, for the ground level's tabulated quadrupole moment Q of +860 mb (Stone, IAEA, INDC(NDS)-0833, 2021).", "The hyperfine field rests on the calculated magnetic order, leaves out its orbital and dipolar parts, which can be as large, and isn't given as a value. It has hardly been tested at this nucleus, and may be several times off.", "The isomer shift is against a source of ¹⁸⁹Ir, from the density at the nucleus by a straight line that is fitted to the measured shifts of 5 sites. So few sites, none of them in an alloy, make the known error itself unsure, and three of them are complex ions, which we calculated in salts of our own choice. We haven't compared this nucleus's calculated couplings with measured ones.", "Spin–orbit coupling is left out, which can move the gradients at and beside Pb and Os. In our tests it moved some heavy elements' by next to nothing, and Bi's in Bi₂Se₃ by over half.", "The gradients are those of the magnetic state, whose order, uneven filling of the orbitals or slight distortion can give a site a gradient or an asymmetry that the structure's symmetry forbids.", "The gradient at Os depends on how its open d shell is filled, which spin–orbit coupling, left out here, can change. In our tests on four salts of Fe with nearly degenerate d orbitals, the splittings were mostly 1.6 to 3 times too large.", "The remaining notes are on the crystal's structure and ground state.", "The ground state's two gaps alone don't show whether spin–orbit coupling has inverted the bands.", "The magnetic orders were compared without spin–orbit coupling, which is strong on Os, and can change which is lowest.", "r²SCAN can choose the wrong magnetic order, or give one to a crystal that really has none."], "caution": "The crystal's structure or ground state is in some doubt; see the notes after the results.", "structure": {"cell": {"a": 5.142, "c": 5.17}, "sites": [["Pb", "1a", 0, 0, 0], ["Cr", "1d", "1/3", "2/3", 0.5], ["Os", "1f", "2/3", "1/3", 0.5], ["O", "6l", 0.3895, 0.0042, 0.7055]], "relaxed_in": "r²SCAN", "starting_structure": "a calculated one from the Alexandria database"}, "values": {"sites": {"Os": {"isomer_shift_mm_per_s": -1.25, "quadrupole_coupling_mm_per_s": -11.35, "Vzz_1e21_V_per_m2": -15.9, "asymmetry": 0, "Vzz_axis": "along c", "contact_hyperfine_field_T": null}}}, "ground_state": {"method": "r²SCAN", "program": "dft", "energy_above_hull_meV_per_atom": null, "magnetic_order": "antiferromagnetic"}, "notes_on_the_results": {"notes": ["At Os the calculation gives a contact hyperfine field of size 35.6 T.", "By Löwdin's projections in the DFT code, Os's d orbitals hold 5.55 electrons, and dxy + dx²−y² − (dxz + dyz)/2 − dz² is −0.15, with z along the axis of Vzz. These counts move charge from anions to cations, so they compare only between sites with like neighbours, and to about 0.03 electron. A positive imbalance makes Vzz more positive, but uneven p orbitals, which aren't counted, often outweigh it.", "The remaining notes are on the crystal's structure and ground state.", "Without a U, the gap in r²SCAN of a compound with moments on an open d shell can be several times too narrow.", "We don't give the energy above the hull, which is in doubt."]}, "run_times": {"this_property": ["r²SCAN single point with electric field gradients (18 atoms, 500 k-points, spin-polarised): 91 s on 4 vCPUs (Intel Xeon).", "r²SCAN single point (18 atoms, 500 k-points, spin-polarised): 39 s on 16 vCPUs (Intel Xeon).", "Together these used 16 vCPU-minutes."]}}